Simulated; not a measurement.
{"formula": "V4Fe2N", "space_group": "Fd-3m", "property": "magnetic moments under pressure", "method": {"name": "r²SCAN, from cells of slightly less and more volume with the shape and atoms relaxed, at 0 K", "program": "dft", "known_error": "In our tests of r²SCAN on three strongly magnetic metals, the net moment's fall with pressure was within 12% of the measured one in two of them, but three times too small in YFe₂, and in 29 crystals whose d ln m/d ln V was 1 or more, another meta-GGA found no magnetic order in half, and typically differed by a factor of two in the rest."}, "notes": ["The remaining notes are on the crystal's structure and ground state.", "r²SCAN can give a metal moments that are too large, or that the real one lacks, and can choose the wrong order."], "values": {"log_moment_slope_with_log_volume": 2.46, "hydrostatic_bulk_modulus_GPa": 200}, "structure": {"origin_choice": 2, "cell": {"a": 10.869}, "sites": [["V", "16c", 0, 0, 0], ["V", "48f", 0.4423, 0.125, 0.125], ["Fe", "32e", 0.2081, 0.2081, 0.2081], ["N", "16d", 0.5, 0.5, 0.5]], "relaxed_in": "r²SCAN", "starting_structure": "a guess, made by putting other elements into another crystal's structure, and relaxing or resizing it with learned potentials"}, "ground_state": {"method": "r²SCAN", "program": "dft", "energy_above_hull_meV_per_atom": 55, "magnetic_order": "ferrimagnetic"}, "notes_on_the_results": {"notes": ["With 2% less and more volume (steps of 0.02 in ln V), and the shape and atoms relaxed, in the same magnetic order, the pressure changes by +4.22 and −3.80 GPa, which is a bulk modulus of 200 GPa.", "The integral of the spin density's size, which is 0.95 μB per atom, changes by −4.77% when squeezed and by +5.09% when stretched, so d ln m/d ln V is 2.46. The net moment changes by −0.143 and +0.165 μB per formula unit."]}, "run_times": {"this_property": ["r²SCAN relaxation in a fixed cell, 3 runs (28 atoms, 7×7×7 k-mesh, spin-polarised): from 35 s (2 steps) to 55 s (3 steps) on 16 vCPUs (Intel Xeon), summing to 2.3 min."]}}